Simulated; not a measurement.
{"formula": "PbAcO2Br", "space_group": "I4mm", "property": "spin–orbit splittings at the band edges", "method": {"name": "r²SCAN with spin–orbit coupling", "program": "dft", "known_error": "In our tests on 11 semiconductors with no atom heavier than tellurium, r²SCAN's split-off energies were typically 5% under the measured ones (in Carrier and Wei, arXiv:cond-mat/0403409), while its gaps are usually too narrow, and its spin splittings have had only one test against measurement (Sakano et al., arXiv:1205.3005)."}, "notes": ["The bands, and so the gap, were made self-consistent with spin–orbit coupling, with no atom moved.", "Coordinates of k are in the reciprocal axes of the conventional cell.", "The remaining notes are on the crystal's structure and ground state.", "The gap in r²SCAN+rVV10 is typically 20 to 30% too narrow, by our tests.", "With spin–orbit coupling a gap in r²SCAN+rVV10 is usually too narrow, so it needn't be nearer the real one than the gap without."], "values": {"r²SCAN_gap_without_the_coupling_eV": 3.01, "r²SCAN_gap_with_the_coupling_eV": 2.81, "valence_top_at": "near k = (0.38, 0, 0.01)", "conduction_bottom_at": "near k = (0.02, 0.01, 1)", "valence_spin_splitting_meV": 34, "conduction_spin_splitting_meV": 44, "conduction_spin_splitting_coefficient_α_eV_Å": 0.75}, "structure": {"cell": {"a": 4.176, "c": 12.914}, "sites": [["Pb", "2a", 0, 0, 0], ["Ac", "2a", 0, 0, 0.3165], ["O", "4b", 0, 0.5, 0.4106], ["Br", "2a", 0, 0, 0.6788]], "relaxed_in": "r²SCAN+rVV10", "starting_structure": "a calculated one from the Alexandria database"}, "ground_state": {"method": "r²SCAN+rVV10", "program": "dft", "energy_above_hull_meV_per_atom": 23, "magnetic_order": "none"}, "notes_on_the_results": {"notes": ["Without the coupling, neither edge is a threefold level that lies clear of the other bands, so no split-off energy is given.", "Spins at the valence edge: the band's two branches lie 34 meV apart. The edge is a valley away from the k-points at which time reversal makes them meet, so it has no linear coefficient. Of such points the band comes nearest to the edge at the zone-boundary point k = (0.5, 0, 0.5), 71 meV lower, near which its branches part by 2αk, with α of 0.26 eV Å along [0 1 0], 0.07 roughly along [3 0 1], and next to nothing at right angles to both.", "Spins at the conduction edge: the band's two branches lie 44 meV apart. The edge lies 0.030 Å⁻¹ from the zone-boundary point k = (0, 0, 1), where time reversal makes them meet, and 11 meV lower than the band there. Near that point they part by 2αk, with a linear coefficient α of 0.75 eV Å across [0 0 1] and next to nothing along it. The spins circle round the point at right angles to k, in Rashba's pattern. Their component along any one axis makes up at most 50% of their squared length, with each direction of k weighted by its splitting squared. Rashba's pattern makes up 100% of the spins' squared length, with the same weights."]}, "run_times": {"this_property": ["r²SCAN single point, 2 runs (5 atoms): 9 s (100 k-points) and 14 s (400 k-points) on 4 vCPUs (Intel Xeon).", "r²SCAN single point with band energies, 2 runs (5 atoms, 100 k-points): 11 s (bands at 16 k-points) and 16 s (bands at 61 k-points) on 4 vCPUs (Intel Xeon).", "r²SCAN+SOC single point with band energies (5 atoms, 100 k-points, with a search for the band edges over many further k-points): 53 s on 16 vCPUs (Intel Xeon).", "Together these used 17 vCPU-minutes."]}}